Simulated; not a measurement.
{"formula": "Li2EuGeS4", "space_group": "I-42m", "property": "relaxed structure and formation energy", "method": {"name": "r²SCAN", "program": "dft", "known_error": "On compounds other than oxides and halides in our tests, it missed measured formation enthalpies by 0.06 eV per atom and volumes by 1.6% on average. Its competing phases and elements may have used any of our builds. Put on one zero, their energies agreed within 0.13 meV per atom in nine of ten, but about one magnetic run in fifty ended in another state."}, "notes": ["A learned potential took the relaxation's first steps, and DFT finished it. No distortion of lower symmetry was looked for, except any that an order of spins or orbitals brings, so the crystal may be unstable against one.", "The hull is built from a list of measured and predicted phases of these elements, in the same method. Most of those were relaxed by a learned potential and then loosely by DFT, which in a few left the potential's cell as it was.", "Our list of phases has no other structure of this formula, so none was compared.", "r²SCAN can make the volume of a compound of divalent Eu 5% too small.", "Its gap is called direct or indirect in the zone of the magnetic cell, which is twice as large as the crystal's primitive cell and folds its bands. r²SCAN puts europium's filled 4f states too high, so the real gap may be much wider than r²SCAN's.", "r²SCAN can choose the wrong magnetic order, or give one to a crystal that really has none."], "caution": "Some of these results are doubtful; see the notes after them.", "structure": {"cell": {"a": 6.539, "c": 7.691}, "sites": [["Li", "4d", 0, 0.5, 0.25], ["Eu", "2a", 0, 0, 0], ["Ge", "2b", 0, 0, 0.5], ["S", "8i", 0.1973, 0.1973, 0.336]], "relaxed_in": "r²SCAN", "before_relaxation": {"source": "a measured one from the Crystallography Open Database", "space_group": "I-42m", "cell": {"a": 6.545, "c": 7.696}, "sites": [["Li", "4d", 0, 0.5, 0.25], ["Eu", "2a", 0, 0, 0], ["Ge", "2b", 0, 0, 0.5], ["S", "8i", 0.1964, 0.1964, 0.3364]]}}, "values": {"formation_energy_eV_per_atom": -1.415, "energy_above_hull_meV_per_atom": 0, "cohesive_energy_eV_per_atom": 4.04, "band_gap_eV": 0.36, "gap_is_direct": false, "least_direct_gap_eV": 0.39, "density_g_per_cm3": 3.7, "volume_Å3_per_atom": 20.55, "magnetic_order": "antiferromagnetic", "kind_of_order_is_decided_in_this_method": false, "net_moment_μB_per_formula_unit": 0.0, "dimensions_of_bonding": 3, "is_polar": false, "nearest_neighbours_Å": {"Ge–S": 2.22, "Li–S": 2.45, "Eu–S": 3.07}, "neighbours": {"Li": "4 S at 2.45 Å [LiS₄, with angles of 94 and 149°]", "Eu": "8 S (4 at 3.07 and 4 at 3.16 Å) [EuS₈ triangular dodecahedron]", "Ge": "4 S at 2.22 Å [GeS₄ tetrahedron]", "S": "1 Ge at 2.22 Å, 2 Li at 2.45 Å and 2 Eu at 3.07 and 3.16 Å"}, "shortest_distances_of_other_pairs_Å": {"Li–Eu": 3.79, "Li–Ge": 3.79, "Li–Li": 3.85, "Eu–Ge": 3.85}, "lowest_mixture_of_other_formulas": [{"formula": "Li2GeS3", "space_group": "Cmc2_1", "share_of_atoms": 0.662, "formation_energy_eV_per_atom": -1.029, "structure_is_by_analogy": true}, {"formula": "LiEu4S5", "space_group": "I4/m", "share_of_atoms": 0.294, "formation_energy_eV_per_atom": -2.265, "structure_is_by_analogy": true}, {"formula": "EuGeS3", "space_group": "P-1", "share_of_atoms": 0.037, "formation_energy_eV_per_atom": -1.243, "structure_is_from": "the Materials Project"}, {"formula": "Ge", "share_of_atoms": 0.007}], "energy_above_that_mixture_meV_per_atom": -22}, "measured": ["Measured at an unlisted temperature: a = 6.545 Å and c = 7.696 Å (Aitken et al., Chemistry of Materials, 2001; COD 4000111). The relaxed volume is 0.2% smaller. In the measured cell, the relaxed fractional coordinates put every atom within 0.01 Å of its measured place.", "The measured optical gap is 2.54 eV, reported as an indirect gap, at an unstated temperature, taken here to be of the form with space group I-42m (Aitken et al., Chemistry of Materials, 2001).", "Measured: density 3.694 g/cm³ (tetragonal, 173 K, calculated from X-ray cell)."], "notes_on_the_results": {"notes": ["The lowest orders that were compared lie within 1 meV per magnetic atom of each other, so in this method the crystal would order only below about 10 K, if at all, unless other pairs of spins couple more strongly.", "Through its 4 S, Li shares edges with 4 Eu, and corners with 4 Li (Li–S–Li 141°) and 4 Ge. Through its 8 S, Eu shares edges with 8 Li and 2 Ge, and corners with 8 Eu and 4 Ge. Through its 4 S, Ge shares edges with 2 Eu, and corners with 8 Li and 4 Eu.", "The formation energy is relative to bcc Li, distorted bcc Eu (antiferromagnetic in r²SCAN), diamond Ge and orthorhombic S₈.", "The relaxed crystal is itself among the listed phases, one from the Materials Project, and the Materials Project or the COD lists a sample in its space group.", "The magnetic order is undecided, since the lowest states are too close to rank with confidence."]}, "run_times": {"relaxation_and_ground_state": ["The learned potential PET-OMat, first guess at the structure, which DFT may not use (8 atoms): 9 s on 4 vCPUs (Intel Xeon).", "r²SCAN single point, 7 runs (spin-polarised): from 9 s (8 atoms, 5×5×5 k-mesh, light settings) to 52 s (16 atoms, 108 k-points) on 4 vCPUs (AMD EPYC), summing to 2.2 min.", "r²SCAN single point (16 atoms, 64 k-points, spin-polarised, light settings): 12 s on 16 vCPUs (AMD EPYC).", "r²SCAN relaxation (8 atoms, 5×5×5 k-mesh, spin-polarised, 6 steps): 22 s on 4 vCPUs (AMD EPYC).", "r²SCAN single point with band energies, 2 runs (16 atoms, 108 k-points, spin-polarised): 21 s (bands at 58 k-points) and 23 s (bands at 15 k-points) on 16 vCPUs.", "Together these used 26 vCPU-minutes."]}}